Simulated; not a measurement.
{"material": "Au(001) on CeO₂(110) (fluorite structure)", "family": "metal films on oxides and halides", "design": {"metal": "Au(001)", "substrate": "CeO2(110)"}, "interface": "Au(001) on CeO₂(110) (fluorite structure)", "metal_structure": "fcc", "model": "A clean film on a clean face, at 0 K. It is strained to a common cell with at least six of its atoms to a layer, and never to a smaller one or a multiple of that, even where the two lattices match, so it usually meets the face at many different sites. The work of adhesion is the work to part them, or twice the metal's surface energy if that is less. The contact angle follows from it by the Young–Dupré equation.", "method": "r²SCAN+rVV10 with PAW at 450 eV, in the DFT code. The learned potential PET-MAD searched for the face's reconstruction and the film's placing, and DFT relaxed the lowest that it found, with the ceramic's lower half held and the film's outer layers rigid. There is no dipole correction. Each material's crystal and surface energy, and an insulator's band edges, were calculated once beforehand, and aren't among this design's timed runs.", "check_against_measurements": {"summary": "The work of adhesion was compared with published wetting, mostly read at second hand (Harding 1970, Ogino 1973, Li 1992, Gladkikh 2015, and others). Nearly all is of liquid drops, whose works were divided by 0.78, the median ratio of the liquids' measured tensions to the calculated surface energies. On 46 pairs, changes were 0.73 J/m² off, against 0.84 for predicting none, but changes of substrate alone were no better than predicting none, and Fe, Co and Ni on silica came out about 1 J/m² too low. So the least change is supported only for a change of metal. A single contact angle, fitted to all pairs, does better, at 0.60. Pairs that reacted in the laboratory were left out, though some are allowed here, such as Ti on MgO. The angle was not scored, and the height and the barrier are unchecked. Three pairs that were found later, on Y₂O₃ and BaTiO₃, were missed by 0.4 to 0.6 J/m², and leave those figures nearly as they are. Only 16 of the listed crystals were compared, so the rest are unchecked, as are films of Sb, Bi and compounds.", "properties": {"work of adhesion": {"bar": "missed, with an error in a change of 0.73 J/m² where at most 0.45 was allowed, and 73% of signs right where 80% were needed", "least_change_taken_as_resolved": "0.8 J/m²"}}, "failed": {"a work of adhesion's change between two substrates": "an error in a change of 0.68 J/m², against a bar of 0.45 and 0.60 for predicting no change"}}, "warnings": ["There is no Hubbard U, and no spin unless the metal is a magnet, so electrons that pass to the oxide's cations are poorly described."], "work_of_adhesion_J_per_m2": 0.88, "work_to_part_J_per_m2": 0.88, "work_to_part_before_sides_relax_J_per_m2": 0.99, "work_to_part_by_PET_MAD_J_per_m2": 0.54, "given_back_as_sides_relax_J_per_m2": {"film": 0.07, "ceramic": 0.04}, "contact_angle_degrees": 111, "metal_surface_energy_J_per_m2": 1.39, "ceramic_surface_energy_mean_of_both_faces_J_per_m2": 1.46, "first_layer_above_highest_ceramic_atom_angstrom": 2.44, "first_layer_to_nearest_ceramic_atom": {"Au–Ce": {"least_angstrom": 2.97, "mean_angstrom": 3.39, "film_atoms": 12, "film_atoms_near_the_least": 7, "near_means_within_angstrom": 0.35}, "Au–O": {"least_angstrom": 2.24, "mean_angstrom": 2.95, "film_atoms": 12, "film_atoms_near_the_least": 2, "near_means_within_angstrom": 0.35}}, "in_the_top_angstrom_of_a_cell_of_the_bare_face": "2 O and 1 Ce", "area_angstrom2": 103.9, "film_principal_strains": [0.0452, -0.0146], "angle_as_laid_between_film_shortest_in_plane_bond_and_face_shortest_repeat_degrees": 27.9, "k_mesh": [4, 2, 1], "electron_barrier_with_HSE06_edges_eV": 1.4, "ceramic_HSE06_gap_on_its_mesh_eV": 3.7, "barrier_range_over_the_middle_atoms_eV": 0.19, "barrier_definition": "The bulk's HSE06 conduction edge, lined up on the electrostatic potential at the slab's middle atoms, less the slab's r²SCAN+rVV10 Fermi level. The range is the span of those atoms' line-ups. That span is between single sites of a thin, relaxed slab, and isn't the mean's error. In 173 test designs the innermost atoms alone moved the mean by at most about 0.25 eV.", "bulk_HSE06_and_r2SCAN_edges_seconds_on_16_CPUs": 5, "structure_relaxed_by_PET_MAD": {"cell_angstrom": [[3.833, 5.421, 0.0], [-11.5, 10.842, 0.0], [0.0, 0.0, 27.413]], "elements": ["Ce", "Ce", "Ce", "Ce", "Ce", "O", "O", "O", "O", "O", "O", "O", "O", "O", "O", "Ce", "Ce", "Ce", "Ce", "Ce", "O", "O", "O", "O", "O", "O", "O", "O", "O", "O", "Ce", "Ce", "Ce", "Ce", "Ce", "O", "O", "O", "O", "O", "O", "O", "O", "O", "O", "Ce", "Ce", "Ce", "Ce", "Ce", "O", "O", "O", "O", "O", "O", "O", "O", "O", "O", "Ce", "Ce", "Ce", "Ce", "Ce", "O", "O", "O", "O", "O", "O", "O", "O", "O", "O", "Au", "Au", "Au", "Au", "Au", "Au", "Au", "Au", "Au", "Au", "Au", "Au", "Au", "Au", "Au", "Au", "Au", "Au", "Au", "Au", "Au", "Au", "Au", "Au", "Au", "Au", "Au", "Au", "Au", "Au", "Au", "Au", "Au", "Au", "Au", "Au", "Au", "Au", "Au", "Au", "Au", "Au", "Au", "Au", "Au", "Au", "Au", "Au"], "positions_angstrom": [[-5.751, 13.553, 5.626], [-1.918, 8.132, 5.626], [-5.751, 8.132, 5.626], [1.916, 2.711, 5.626], [-1.918, 2.711, 5.626], [-7.665, 12.272, 5.5], [-3.831, 6.851, 5.5], [-3.831, 12.272, 5.5], [0.002, 1.43, 5.5], [0.002, 6.851, 5.5], [-7.666, 14.84, 5.504], [-3.833, 9.419, 5.504], [-7.666, 9.419, 5.504], [0.0, 3.998, 5.504], [-3.833, 3.998, 5.504], [-7.666, 10.842, 7.311], [-3.832, 5.421, 7.311], [-3.832, 10.842, 7.311], [-11.499, 10.842, 7.311], [0.001, 5.421, 7.311], [-9.583, 9.478, 7.382], [-1.916, 9.478, 7.382], [-5.75, 9.478, 7.382], [1.917, 4.057, 7.382], [-1.916, 4.057, 7.382], [-5.75, 12.204, 7.381], [-1.916, 6.783, 7.381], [-5.75, 6.783, 7.381], [-9.583, 12.204, 7.381], [1.917, 6.783, 7.381], [-5.75, 13.552, 9.304], [-1.917, 8.132, 9.304], [-5.75, 8.132, 9.304], [1.917, 2.71, 9.304], [-1.917, 2.71, 9.304], [-7.666, 12.197, 9.305], [-3.833, 6.776, 9.305], [-3.833, 12.197, 9.305], [0.0, 1.355, 9.305], [0.0, 6.776, 9.305], [-7.666, 14.908, 9.305], [-3.833, 9.487, 9.305], [-7.666, 9.487, 9.305], [-0.0, 4.066, 9.305], [-3.833, 4.066, 9.305], [-7.666, 10.823, 11.304], [-3.836, 5.445, 11.301], [-3.835, 10.845, 11.324], [3.835, 5.418, 11.312], [0.0, 5.427, 11.307], [-9.57, 9.491, 11.21], [-1.879, 9.473, 11.261], [-5.753, 9.485, 11.207], [1.901, 4.064, 11.232], [-1.961, 4.052, 11.259], [-5.796, 12.212, 11.259], [-1.926, 6.774, 11.205], [-5.751, 6.782, 11.208], [-9.545, 12.212, 11.257], [1.925, 6.78, 11.232], [-5.739, 13.578, 13.014], [-1.939, 8.107, 13.014], [-5.754, 8.138, 12.995], [-9.616, 13.568, 13.033], [-1.904, 2.706, 13.031], [-7.651, 14.845, 13.053], [-3.854, 9.425, 13.079], [-7.656, 9.435, 13.056], [-0.02, 4.004, 13.086], [-3.835, 4.027, 13.305], [-7.681, 12.245, 13.3], [-3.838, 6.832, 13.042], [-3.831, 12.256, 13.079], [0.017, 1.417, 13.091], [-0.016, 6.844, 13.062], [-5.23, 20.423, 15.836], [-7.771, 19.045, 15.836], [-10.296, 17.627, 15.833], [-9.015, 21.807, 15.768], [-11.629, 20.549, 15.524], [-10.335, 24.453, 15.935], [-12.902, 23.131, 15.849], [-11.601, 27.166, 15.78], [-14.126, 25.766, 15.829], [-16.702, 24.464, 15.943], [-15.408, 28.342, 15.527], [-6.528, 16.261, 15.757], [-7.162, 14.276, 17.824], [-5.789, 18.319, 17.725], [-8.384, 17.027, 17.834], [-7.152, 21.044, 17.839], [-9.747, 19.743, 17.731], [-8.375, 23.793, 17.818], [-10.947, 22.366, 17.796], [-13.457, 21.056, 17.779], [-12.244, 25.176, 17.858], [-14.798, 23.742, 17.863], [-13.576, 27.848, 17.78], [-16.089, 26.548, 17.793], [-5.217, 20.394, 19.863], [-7.772, 19.038, 19.863], [-10.328, 17.683, 19.863], [-9.05, 21.749, 19.863], [-11.606, 20.394, 19.863], [-10.328, 24.459, 19.863], [-12.883, 23.104, 19.863], [-11.606, 27.17, 19.863], [-14.161, 25.815, 19.863], [-16.717, 24.459, 19.863], [-15.439, 28.525, 19.863], [-6.495, 16.328, 19.863], [-7.134, 14.295, 21.913], [-5.856, 18.361, 21.913], [-8.411, 17.005, 21.913], [-7.134, 21.071, 21.913], [-9.689, 19.716, 21.913], [-8.411, 23.782, 21.913], [-10.967, 22.426, 21.913], [-13.522, 21.071, 21.913], [-12.244, 25.137, 21.913], [-14.8, 23.782, 21.913], [-13.522, 27.847, 21.913], [-16.078, 26.492, 21.913]]}, "structure_relaxed_by_DFT": {"cell_angstrom": [[3.833, 5.421, 0.0], [-11.5, 10.842, 0.0], [0.0, 0.0, 27.413]], "elements": ["Ce", "Ce", "Ce", "Ce", "Ce", "O", "O", "O", "O", "O", "O", "O", "O", "O", "O", "Ce", "Ce", "Ce", "Ce", "Ce", "O", "O", "O", "O", "O", "O", "O", "O", "O", "O", "Ce", "Ce", "Ce", "Ce", "Ce", "O", "O", "O", "O", "O", "O", "O", "O", "O", "O", "Ce", "Ce", "Ce", "Ce", "Ce", "O", "O", "O", "O", "O", "O", "O", "O", "O", "O", "Ce", "Ce", "Ce", "Ce", "Ce", "O", "O", "O", "O", "O", "O", "O", "O", "O", "O", "Au", "Au", "Au", "Au", "Au", "Au", "Au", "Au", "Au", "Au", "Au", "Au", "Au", "Au", "Au", "Au", "Au", "Au", "Au", "Au", "Au", "Au", "Au", "Au", "Au", "Au", "Au", "Au", "Au", "Au", "Au", "Au", "Au", "Au", "Au", "Au", "Au", "Au", "Au", "Au", "Au", "Au", "Au", "Au", "Au", "Au", "Au", "Au"], "positions_angstrom": [[-5.751, 13.553, 5.626], [-1.918, 8.132, 5.626], [-5.751, 8.132, 5.626], [1.916, 2.711, 5.626], [-1.918, 2.711, 5.626], [-7.665, 12.272, 5.5], [-3.831, 6.851, 5.5], [-3.831, 12.272, 5.5], [0.002, 1.43, 5.5], [0.002, 6.851, 5.5], [-7.666, 14.84, 5.504], [-3.833, 9.419, 5.504], [-7.666, 9.419, 5.504], [0.0, 3.998, 5.504], [-3.833, 3.998, 5.504], [-7.666, 10.842, 7.311], [-3.832, 5.421, 7.311], [-3.832, 10.842, 7.311], [-11.499, 10.842, 7.311], [0.001, 5.421, 7.311], [-9.583, 9.478, 7.382], [-1.916, 9.478, 7.382], [-5.75, 9.478, 7.382], [1.917, 4.057, 7.382], [-1.916, 4.057, 7.382], [-5.75, 12.204, 7.381], [-1.916, 6.783, 7.381], [-5.75, 6.783, 7.381], [-9.583, 12.204, 7.381], [1.917, 6.783, 7.381], [-5.75, 13.552, 9.304], [-1.917, 8.132, 9.304], [-5.75, 8.132, 9.304], [1.917, 2.71, 9.304], [-1.917, 2.71, 9.304], [-7.666, 12.197, 9.305], [-3.833, 6.776, 9.305], [-3.833, 12.197, 9.305], [0.0, 1.355, 9.305], [0.0, 6.776, 9.305], [-7.666, 14.908, 9.305], [-3.833, 9.487, 9.305], [-7.666, 9.487, 9.305], [0.0, 4.066, 9.305], [-3.833, 4.066, 9.305], [-7.664, 10.824, 11.273], [-3.837, 5.44, 11.268], [-3.834, 10.841, 11.287], [3.835, 5.419, 11.28], [-0.0, 5.422, 11.279], [-9.569, 9.488, 11.211], [-1.883, 9.474, 11.242], [-5.741, 9.487, 11.202], [1.902, 4.064, 11.22], [-1.963, 4.057, 11.241], [-5.788, 12.21, 11.248], [-1.917, 6.774, 11.207], [-5.764, 6.776, 11.203], [-9.541, 12.208, 11.241], [1.931, 6.782, 11.224], [-5.737, 13.569, 13.01], [-1.929, 8.114, 13.006], [-5.745, 8.132, 12.989], [-9.604, 13.56, 13.017], [-1.904, 2.708, 13.016], [-7.661, 14.841, 13.064], [-3.831, 9.44, 13.106], [-7.642, 9.431, 13.072], [-0.034, 4.007, 13.1], [-3.844, 4.035, 13.293], [-7.679, 12.237, 13.294], [-3.844, 6.835, 13.047], [-3.842, 12.24, 13.114], [0.032, 1.411, 13.113], [0.004, 6.845, 13.085], [-5.239, 20.428, 15.812], [-7.763, 19.045, 15.79], [-10.294, 17.626, 15.802], [-9.0, 21.806, 15.709], [-11.609, 20.576, 15.516], [-10.36, 24.434, 15.908], [-12.898, 23.144, 15.818], [-11.606, 27.178, 15.579], [-14.14, 25.75, 15.774], [-16.691, 24.478, 15.933], [-15.414, 28.325, 15.526], [-6.54, 16.259, 15.681], [-7.157, 14.277, 17.744], [-5.783, 18.314, 17.646], [-8.373, 17.027, 17.758], [-7.16, 21.047, 17.77], [-9.748, 19.74, 17.649], [-8.386, 23.801, 17.731], [-10.952, 22.352, 17.73], [-13.492, 21.064, 17.672], [-12.252, 25.209, 17.766], [-14.79, 23.714, 17.781], [-13.543, 27.83, 17.676], [-16.084, 26.557, 17.723], [-5.215, 20.388, 19.715], [-7.77, 19.033, 19.715], [-10.326, 17.677, 19.715], [-9.048, 21.743, 19.715], [-11.603, 20.388, 19.715], [-10.326, 24.454, 19.715], [-12.881, 23.098, 19.715], [-11.603, 27.164, 19.715], [-14.159, 25.809, 19.715], [-16.714, 24.454, 19.715], [-15.437, 28.519, 19.715], [-6.492, 16.322, 19.715], [-7.131, 14.289, 21.765], [-5.853, 18.355, 21.765], [-8.409, 17.0, 21.765], [-7.131, 21.065, 21.765], [-9.687, 19.71, 21.765], [-8.409, 23.776, 21.765], [-10.964, 22.421, 21.765], [-13.52, 21.065, 21.765], [-12.242, 25.131, 21.765], [-14.798, 23.776, 21.765], [-13.52, 27.842, 21.765], [-16.075, 26.486, 21.765]]}, "run_times": ["search of a film's placings with PET-MAD (123 atoms): 96 s on 16 vCPUs (AMD EPYC).", "r²SCAN+rVV10 relaxation of a slab, 3 runs (75 to 123 atoms): 418 to 2,332 s each on 16 vCPUs (AMD EPYC).", "r²SCAN+rVV10 relaxation of a slab, 2 runs (48 atoms): 53 to 623 s each on 16 vCPUs (AMD EPYC, Intel Xeon).", "r²SCAN+rVV10 levels of a slab (123 atoms): 1,113 s on 16 vCPUs (AMD EPYC)."]}